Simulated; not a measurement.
{"property": "hyperfine couplings of a paramagnetic defect, as ESR and ENDOR would see them", "host": "silicon", "formula": "Si", "defect": "Bi on a site of Si next to a vacancy of Si", "symbol": "Bi_Si–v_Si", "charge": 0, "spin_S": "1/2", "method": "Every coupling is calculated by DFT, and not measured, in the plane-wave PAW program VASP 6.6.1 (a patched build), with the tensors as in Szász, Hornos, Marsman and Gali (Phys. Rev. B 88, 075202). Each is under its method's name: the screened hybrid HSE06; DD-PBE0, an unscreened hybrid with a share of 1/ε∞ = 0.089 of exact exchange (with ε∞ from HSE06 in our DFT code); the meta-GGA r²SCAN; or the GGA PBEsol. With less exact exchange a trapped carrier tends to spread further. The cell has 216 sites, on r²SCAN's lattice from our DFT code, with the Γ point alone, a cutoff of 400 eV and the PAW files Bi_d and Si_GW. The starting structure and the spin came from an earlier search over sites, shapes and spins, in r²SCAN and HSE06 in our DFT code. HSE06 relaxed it at that spin, aiming at forces under 0.05 eV/Å. Each method was then made self-consistent at that one structure and spin, from HSE06's orbitals. To show the one k-point's error, which is probably smaller in the hybrids, PBEsol was also run on a 2×2×2 Monkhorst–Pack mesh. It leaves out the frozen core's polarisation at Bi and Si. No quadrupole coupling is given for Bi, as the field gradient there depends too much on the PAW file or on spin–orbit coupling. The calculation is scalar-relativistic, with no spin–orbit coupling, and so has no g shift and no orbital term. It has no vibrations either. Nuclear spins, moments and abundances are from EasySpin's table, after Stone (IAEA INDC(NDS)-0658 and 0650).", "lab_check": "For nuclei other than transition-metal guests' own, the method passed its check against 73 measured couplings of 45 centres: HSE06's median error in a coupling's size was 7%, with 65 within 30%. DD-PBE0's was 7%, r²SCAN's 10% and PBEsol's 19%. HSE06's median error in 16 measured quadrupole couplings' sizes was 8%, and 58 of 71 centres had the point group of their source's model. Signs weren't checked, and many of the measured values were read from abstracts or from others' tables. Another 8 measured centres have no finished calculation.", "known_error": "In tests in HSE06 on a few centres, the largest coupling of the atom with the most spin changed by up to 7% in a cell twice as large (5 centres, in SiC, AlN, Si₃N₄ and HfO₂), by up to 3% with a higher cutoff and finer grids (9 centres), and by under 1% when relaxed further (10). In the first two of those tests, weaker couplings changed by up to 11% and 6%. All of those were at the Γ point. For five more centres in smaller cells of InGaZnO₄, In₂O₃ and ZnO, three of them at a mean-value point, the higher cutoff and finer grids changed none by over 4%. In narrower gaps the spin reaches further, and the errors are larger: for Se⁺ in Si, in PBEsol, 512 sites on a mesh changed the nearest Si's coupling by about 20%, and a weaker one by over a factor of two. Each PAW file was tested on a few small radicals or free ions, against all-electron X2C in PySCF in the same functional, with the coupling's operator by our own code. Each isotope below has VASP's error in a for the worst test with s-like spin, and for the worst with pure p or d spin, whose a comes from polarisation alone, where there was such a test. Those errors are percentages of the all-electron HSE06 value, and a positive one lies on the side away from zero. With p or d spin, much of r²SCAN's and PBEsol's difference from HSE06 in a is this error in the core's treatment, so b and the atoms' spins compare the functionals more fairly. The field gradients weren't tested in that way. Quadrupole couplings of B, Zn, Ga, Ge and In may be somewhat off. Searching 61 defects again, with three times the random moves, found a lower state at 7 of their 183 stable charges (4%).", "definitions": "Couplings are for H = S·A·I, with the state's whole spin S, and include the sign of the isotope's magnetic moment. The isotropic part a is the contact term. The axial part b is half of the dipolar principal value of largest size, so an axial tensor has a + 2b along its axis and a − b across it. At g = 2, 28.0 MHz splits a line by 1 mT. Vzz is the electric field gradient's principal value of largest size, and η is |Vxx − Vyy|/|Vzz|. In the methods other than HSE06, b and Vzz are from the principal values whose axes lie nearest to HSE06's. An atom's spin is the net spin, in electrons, of all the space that is nearer to it than to any other atom, so a vacancy's is shared among its neighbours. The parts by angular momentum are those within its PAW sphere, which misses much of a diffuse orbital and can take in some of a neighbour's. Places are in Å from the defect's middle. They and the axes are in the Cartesian frame of the primitive cell below. A small v is a vacancy.", "notes": ["Another state, with S = 3/2, was relaxed too, and in HSE06 lies 0.04 eV above this one, which is too close to tell which is the ground state.", "In HSE06 the opposed spins add to -0.67, with up to -0.42 on one atom. If that is a further unpaired electron, and not just polarisation, one determinant isn't a pure spin state, and these couplings lack the projection on to one, which can change them by a third or more."], "structure_in_HSE06": {"in_words": "One Bi lies 0.64 Å from a 4-fold site of Si, with 6 Si at 2.71 to 3.39 Å. A 4-fold site of Si is empty, 1.72 Å from the Bi.", "atoms_as_element_x_y_z_spin": ["Bi 0.50 0.49 -0.50 0.01", "Si -1.88 0.85 1.88 -0.42", "Si -1.89 -1.83 -0.87 0.46", "Si 0.88 -1.83 1.89 0.46", "Si 2.27 -0.55 -2.27 -0.08", "Si -0.56 2.26 -2.26 0.09", "Si 2.26 2.26 0.56 0.09"]}, "spin_on_all_atoms_by_element": {"HSE06": {"Bi": 0.01, "Si": 0.99}, "DD-PBE0": {"Bi": 0.01, "Si": 0.99}, "r²SCAN": {"Bi": 0.0, "Si": 1.0}, "PBEsol": {"Bi": 0.01, "Si": 0.99}, "PBEsol on the mesh": {"Bi": 0.02, "Si": 0.98}}, "isotopes": {"²⁰⁹Bi": {"I": "9/2", "γ/2π_MHz/T": 6.962, "Q_barn": -0.516, "natural_abundance_percent": 100.0, "tests_on_radicals": {"with s-like spin": {"all_electron_a_in_HSE06_MHz": 4787, "VASP's_error_percent": {"HSE06": 11, "r²SCAN": 16, "PBEsol": 15}}, "with pure p spin": {"all_electron_a_in_HSE06_MHz": -1416, "VASP's_error_percent": {"HSE06": 11, "r²SCAN": 11, "PBEsol": 9}}, "VASP's_error_in_b_in_HSE06_percent": 3}}, "²⁹Si": {"I": "1/2", "γ/2π_MHz/T": -8.465, "natural_abundance_percent": 4.6832, "tests_on_radicals": {"with s-like spin": {"all_electron_a_in_HSE06_MHz": -416, "VASP's_error_percent": {"HSE06": 1, "r²SCAN": -5, "PBEsol": 2}}, "with pure p spin": {"all_electron_a_in_HSE06_MHz": -145, "VASP's_error_percent": {"HSE06": 3, "r²SCAN": -15, "PBEsol": 8}}, "VASP's_error_in_b_in_HSE06_percent": -1}}}, "about_the_shells": "No symmetry was imposed on the runs. The approximate point group has those of the crystal's operations that keep the nearby atoms within 0.07 Å (0.2 Å in a flexible network, if its bonds match), and the main spins and their couplings within 15%, in HSE06 or on a mesh if one was run. Spins and tensors are averaged over it, since the supercell and its k-point often have less symmetry than the defect. Where they split like nuclei by more than that, the group found is too low. A shell is the nuclei of one element that lie about as far from the defect's middle and whose principal values match within about 5% of the largest, by symmetry or by chance. Its values are their mean, and its place, neighbours and axis are those of one of them. Only the defect's own atoms, those with the most spin and the most strongly coupled are given, and none that lies nearly as close to the defect's image in the next cell. The values are for one frozen structure, whose spin can be gathered on fewer atoms than ESR finds. A real centre that hops or tunnels between like distortions shows their average, and one on another of the host's sites may differ.", "approximate_point_group": "Cs", "shells": [{"nucleus": "²⁰⁹Bi", "count": 1, "role": "the defect's own", "place_Å": "0.50 0.49 -0.50", "from_the_nearest_atom_with_the_most_spin_Å": 3.35, "neighbours": "3 Si at 2.71 Å", "spin_on_each_atom": {"HSE06": 0.011, "DD-PBE0": 0.013, "r²SCAN": 0.002, "PBEsol": 0.015, "PBEsol on the mesh": 0.017}, "spin_in_its_sphere_in_HSE06": {"s": 0.015, "p": -0.017, "d": 0.007}, "isotropic_a_MHz": {"HSE06": 1854, "DD-PBE0": 1224, "r²SCAN": 1842, "PBEsol": 383, "PBEsol on the mesh": 305}, "axial_b_MHz": {"HSE06": 67.5, "DD-PBE0": 36.7, "r²SCAN": 75.9, "PBEsol": 7.79, "PBEsol on the mesh": 7.41}, "principal_values_in_HSE06_MHz": [1989, 1796, 1777], "axis_of_b_in_HSE06": "0.68 -0.30 -0.68"}, {"nucleus": "²⁹Si", "count": 2, "role": "the one with the most spin in HSE06", "place_Å": "-1.89 -1.83 -0.87", "neighbours": "3 Si at 2.34 to 2.36 Å", "spin_on_each_atom": {"HSE06": 0.465, "DD-PBE0": 0.389, "r²SCAN": 0.442, "PBEsol": 0.263, "PBEsol on the mesh": 0.218}, "spin_in_its_sphere_in_HSE06": {"s": 0.034, "p": 0.156, "d": -0.001}, "isotropic_a_MHz": {"HSE06": -283, "DD-PBE0": -236, "r²SCAN": -296, "PBEsol": -187, "PBEsol on the mesh": -153}, "axial_b_MHz": {"HSE06": -50.0, "DD-PBE0": -42.2, "r²SCAN": -47.8, "PBEsol": -28.2, "PBEsol on the mesh": -23.1}, "principal_values_in_HSE06_MHz": [-383, -234, -233], "axis_of_b_in_HSE06": "0.58 0.58 0.57"}, {"nucleus": "²⁹Si", "count": 1, "caution": "Some of these results are doubtful; see the notes after them.", "place_Å": "-1.88 0.85 1.88", "from_the_nearest_atom_with_the_most_spin_Å": 3.85, "neighbours": "3 Si at 2.34 to 2.35 Å", "spin_on_each_atom": {"HSE06": -0.416, "DD-PBE0": -0.298, "r²SCAN": -0.384, "PBEsol": -0.092, "PBEsol on the mesh": 0.031}, "spin_in_its_sphere_in_HSE06": {"s": -0.029, "p": -0.143, "d": 0.003}, "isotropic_a_MHz": {"HSE06": 241, "DD-PBE0": 166, "r²SCAN": 240, "PBEsol": 54.9, "PBEsol on the mesh": -32.9}, "axial_b_MHz": {"HSE06": 46.0, "DD-PBE0": 33.8, "r²SCAN": 42.9, "PBEsol": 11.3, "PBEsol on the mesh": -2.44}, "principal_values_in_HSE06_MHz": [333, 195, 194], "axis_of_b_in_HSE06": "0.58 -0.57 -0.58", "notes_on_the_results": {"caution": ["Between the one k-point and the mesh, PBEsol differs by over a third in this shell's largest hyperfine coupling, so every method is rough there."]}}, {"nucleus": "²⁹Si", "count": 2, "place_Å": "2.26 2.26 0.56", "from_the_nearest_atom_with_the_most_spin_Å": 4.52, "neighbours": "3 Si at 2.34 to 2.35 Å and 1 Bi at 2.71 Å", "spin_on_each_atom": {"HSE06": 0.089, "DD-PBE0": 0.075, "r²SCAN": 0.091, "PBEsol": 0.046, "PBEsol on the mesh": 0.04}, "spin_in_its_sphere_in_HSE06": {"s": 0.006, "p": 0.034}, "isotropic_a_MHz": {"HSE06": -45.0, "DD-PBE0": -34.6, "r²SCAN": -50.9, "PBEsol": -21.3, "PBEsol on the mesh": -24.8}, "axial_b_MHz": {"HSE06": -11.1, "DD-PBE0": -9.52, "r²SCAN": -11.2, "PBEsol": -6.0, "PBEsol on the mesh": -4.88}, "principal_values_in_HSE06_MHz": [-67.1, -34.5, -33.4], "axis_of_b_in_HSE06": "0.59 0.62 0.51"}, {"nucleus": "²⁹Si", "count": 1, "caution": "Some of these results are doubtful; see the notes after them.", "place_Å": "2.27 -0.55 -2.27", "from_the_nearest_atom_with_the_most_spin_Å": 4.57, "neighbours": "3 Si at 2.34 to 2.35 Å and 1 Bi at 2.71 Å", "spin_on_each_atom": {"HSE06": -0.076, "DD-PBE0": -0.06, "r²SCAN": -0.077, "PBEsol": -0.022, "PBEsol on the mesh": -0.002}, "spin_in_its_sphere_in_HSE06": {"s": -0.005, "p": -0.03}, "isotropic_a_MHz": {"HSE06": 37.2, "DD-PBE0": 25.6, "r²SCAN": 41.0, "PBEsol": 8.56, "PBEsol on the mesh": -0.83}, "axial_b_MHz": {"HSE06": 9.86, "DD-PBE0": 8.02, "r²SCAN": 10.0, "PBEsol": 3.24, "PBEsol on the mesh": 0.43}, "principal_values_in_HSE06_MHz": [56.9, 27.5, 27.2], "axis_of_b_in_HSE06": "0.60 -0.52 -0.60", "notes_on_the_results": {"caution": ["Between the one k-point and the mesh, PBEsol differs by over a third in this shell's largest hyperfine coupling, so every method is rough there."]}}, {"nucleus": "²⁹Si", "count": 2, "place_Å": "-4.58 -4.56 -0.86", "from_the_nearest_atom_with_the_most_spin_Å": 3.84, "neighbours": "4 Si at 2.36 Å", "spin_on_each_atom": {"HSE06": 0.033, "DD-PBE0": 0.03, "r²SCAN": 0.033, "PBEsol": 0.022, "PBEsol on the mesh": 0.017}, "spin_in_its_sphere_in_HSE06": {"s": 0.003, "p": 0.012, "d": 0.001}, "isotropic_a_MHz": {"HSE06": -24.7, "DD-PBE0": -20.8, "r²SCAN": -26.3, "PBEsol": -16.5, "PBEsol on the mesh": -13.8}, "axial_b_MHz": {"HSE06": -4.35, "DD-PBE0": -3.88, "r²SCAN": -4.27, "PBEsol": -2.64, "PBEsol on the mesh": -2.0}, "principal_values_in_HSE06_MHz": [-33.4, -20.7, -19.9], "axis_of_b_in_HSE06": "0.58 0.59 0.57"}, {"nucleus": "²⁹Si", "count": 2, "place_Å": "-4.59 -1.85 -3.59", "from_the_nearest_atom_with_the_most_spin_Å": 3.83, "neighbours": "4 Si at 2.36 Å", "spin_on_each_atom": {"HSE06": 0.034, "DD-PBE0": 0.033, "r²SCAN": 0.034, "PBEsol": 0.026, "PBEsol on the mesh": 0.021}, "spin_in_its_sphere_in_HSE06": {"s": 0.003, "p": 0.013, "d": 0.001}, "isotropic_a_MHz": {"HSE06": -24.0, "DD-PBE0": -20.3, "r²SCAN": -25.7, "PBEsol": -13.2, "PBEsol on the mesh": -17.1}, "axial_b_MHz": {"HSE06": -4.42, "DD-PBE0": -4.14, "r²SCAN": -4.34, "PBEsol": -3.23, "PBEsol on the mesh": -2.46}, "principal_values_in_HSE06_MHz": [-32.8, -19.8, -19.3], "axis_of_b_in_HSE06": "0.58 0.58 0.57"}, {"nucleus": "²⁹Si", "count": 1, "caution": "Some of these results are doubtful; see the notes after them.", "place_Å": "-4.59 0.87 4.59", "from_the_nearest_atom_with_the_most_spin_Å": 6.66, "neighbours": "4 Si at 2.36 Å", "spin_on_each_atom": {"HSE06": -0.032, "DD-PBE0": -0.026, "r²SCAN": -0.031, "PBEsol": -0.011, "PBEsol on the mesh": 0.0}, "spin_in_its_sphere_in_HSE06": {"s": -0.003, "p": -0.012, "d": -0.001}, "isotropic_a_MHz": {"HSE06": 23.2, "DD-PBE0": 16.6, "r²SCAN": 24.1, "PBEsol": 5.82, "PBEsol on the mesh": -1.68}, "axial_b_MHz": {"HSE06": 4.21, "DD-PBE0": 3.41, "r²SCAN": 4.06, "PBEsol": 1.34, "PBEsol on the mesh": 0.07}, "principal_values_in_HSE06_MHz": [31.6, 19.4, 18.6], "axis_of_b_in_HSE06": "0.58 -0.57 -0.58", "notes_on_the_results": {"caution": ["Between the one k-point and the mesh, PBEsol differs by over a third in this shell's largest hyperfine coupling, so every method is rough there."]}}], "agreement_between_methods": {"about": "Each is against HSE06. The overlap is 1 − Σ|s − s′|/Σ(|s| + |s′|) over all atoms, and is 1 where their spins are the same. The counts and the mean are over the shells above that have a principal value of 5 MHz or more in HSE06, and the mean is of the changes' sizes, in the principal value whose axis lies nearest to that of HSE06's largest.", "DD-PBE0": {"overlap_of_the_atoms'_spins": 0.91, "shells_with_the_same_sign_of_a": "8 of 8", "same_strongest_shell": true, "mean_change_in_the_largest_principal_value_percent": 23}, "r²SCAN": {"overlap_of_the_atoms'_spins": 0.96, "shells_with_the_same_sign_of_a": "8 of 8", "same_strongest_shell": true, "mean_change_in_the_largest_principal_value_percent": 4}, "PBEsol": {"overlap_of_the_atoms'_spins": 0.68, "shells_with_the_same_sign_of_a": "8 of 8", "same_strongest_shell": true, "mean_change_in_the_largest_principal_value_percent": 58}}, "host_crystal": {"space_group": "Fd-3m", "primitive_cell_Å": ["0.0000 2.7221 -2.7221", "-2.7221 -2.7221 0.0000", "0.0000 2.7221 2.7221"], "supercell_matrix": [[-3, -6, -3], [-3, 0, 3], [-3, 0, -3]], "nearest_image_Å": 16.3}, "run_times": ["a rough start in PBEsol or PBEsol+U, an HSE06 relaxation, and the couplings in HSE06 and then in the three other methods, and in PBEsol on a mesh, in VASP (215 atoms): 5,279 s on 32 vCPUs (AMD EPYC).", "a rough start in PBEsol or PBEsol+U and an HSE06 relaxation of the other state, in VASP (215 atoms): 1,168 s on 32 vCPUs (Intel Xeon)."]}